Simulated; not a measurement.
{"property": "XPS core-level shifts at a defect", "host": "zinc-blende GaAs", "formula": "GaAs", "space_group": "F-43m", "defect": "an interstitial Ru", "symbol": "Ru_i(+2)", "charge": 2, "series": ["Core-level shifts of the host's atoms around an interstitial guest in zinc-blende GaAs"], "method": "Every value is calculated by DFT, and not measured, in the plane-wave PAW program VASP 6.6.1. The cell has 216 sites, on a lattice from r²SCAN in our DFT code, with one mean-value k-point, a cutoff of 410 eV, a finer grid for the density than usual and the PAW files As_GW, Ga_GW and Ru_pv. The Ga that gets a hole has Ga_d_GW instead, whose d shell is in the valence, both with the hole and without, but not in the relaxation or the table of atoms. The start is the lowest state of this charge in an earlier search of many sites, shapes and spins, in r²SCAN and HSE06. Its relaxation is in the meta-GGA r²SCAN, as a closed shell. That state's bonds, charges and core levels are used to choose at most three atoms, within 5.5 Å of the defect. On that structure, r²SCAN, the screened hybrid HSE06 and the GGA PBEsol give each one's binding energy as the difference of two total energies (ΔSCF), without and with a whole core hole. Its electron leaves the cell, the valence electrons relax, and the atoms and the other core electrons are held. The hole has no spin, and there is no spin–orbit coupling. Such an energy holds a constant of the PAW file, so only its shift is given, from a reference in the same supercell. Our own code aligns each cell with the perfect one by its far atoms' core levels, and takes out the potential of a charged defect's images, as Kumagai and Oba's point charges (Phys. Rev. B 89, 195205) in the crystal's calculated static permittivity. Bader charges are from critic2, with the smooth valence density summed in the whole density's basins, so they can differ from all-electron ones. The warm-ups start from neutral atoms' density, which in a charged cell draws a harmless warning from VASP's mixer (BRMIX).", "definitions": "A positive shift is to a higher binding energy. It's that between two peaks of one sample, with one Fermi level, in the limit of few defects. A defect that moves the Fermi level also moves all the peaks together, which isn't counted. A charged defect's own potential is counted, with no screening by free carriers or by a nearby defect of the other sign. The initial-state part is from the Kohn–Sham core level in the ground state, and the screening part is the rest, which is negative where the electrons screen the hole better than at the reference. The final state is the one that an SCF with a closed shell reached, and there are no satellites, widths or intensities. Few atoms lie beside a dilute defect, so a shift doesn't show that its peak could be seen. A small v is a vacancy.", "lab_check": "This method missed its lab check, whose mark was a mean miss of 25%. On 36 shifts of a host's atom with one or two known bonds changed, r²SCAN's mean miss was 0.63 eV, or 56% of the measured shifts' mean size (59% in HSE06 and 52% in PBEsol). Of the 34 that were measured at 0.3 eV or more, it gave 33 the right sign and 1 almost no shift, but it gave the smaller shift of Si–H in silicon the wrong sign. All are lines of O, C, Si, Ge or As, so no metal's line was checked, and none was measured at a lone defect in a bulk crystal. They are of the same bond at a surface, at an interface or in a film, where its strain, screening and charge differ. Our shift was too large in 13 of the 14 where our defect was charged (mostly O–H), and too small in 15 of the 22 where it was neutral. On 6 shifts between two forms of a guest, mostly in heavily doped or implanted samples, r²SCAN's mean miss was 2.55 eV (89%), with every sign right. Most of that miss is from two shifts in SiO₂ between forms of opposite charge, which it made about 2.5 times too large.", "known_error": "In our tests in r²SCAN, a cell about twice as large moved 35 shifts at 16 charged defects by a mean 0.02 eV (1.5% of their mean size) and at most 0.08, and 12 shifts at 6 neutral ones by a mean 0.04 eV (6%) and at most 0.15, at a deep defect in silicon. A cutoff of 600 eV with harder PAW files for the light elements moved 20 shifts by a mean 0.01 eV (0.7%). Like atoms' core levels in the perfect cells differ by up to 0.04 eV, and mostly by under 0.01, so a shift of under 0.1 eV means little. Searching 47 defects again, with three times the random moves, found a state that was over 0.1 eV lower at 5 of their 154 stable charges (3%), all in oxides.", "notes": ["With one k-point, atoms that should be alike beside a deep defect in silicon can differ in their places and shifts, and the most shifted of them is the one given. This host's narrow gap probably gives it the same error.", "This PAW file for As freezes the shallow 3d shell that holds the hole, which can put its shifts off, above all beside O or F. "], "lines": [{"line": "Ru 3d", "atom": "Ru1", "which": "the defect's own Ru", "neighbours_in_r²SCAN": "4 Ga at 2.61 to 2.62 Å and 6 As at 2.79 to 2.80 Å", "Bader_charge_in_r²SCAN_e": 0.09, "against": "the line of Ru_Ga(+1) in the same crystal", "no_value": {"r²SCAN": "With the core hole, the far atoms feel about half of the usual charge or less, by a rough test of ours. So unless a filled defect level is only polarised, the valence band may have given the defect much of an electron, leaving a hole spread over the cell, whose energy this cell can't give."}}, {"line": "Ga 2p", "atom": "Ga2", "which": "the Ga whose bonds the defect changes most, or one of several such, which is on or near a site of its own, 2.6 Å from the nearest part of the defect", "neighbours_in_r²SCAN": "4 As at 2.40 to 2.50 Å and 1 Ru at 2.61 Å", "Bader_charge_in_r²SCAN_e": 0.67, "against": "the line of Ga in the perfect crystal", "shift_eV": {"r²SCAN": 0.62, "HSE06": 0.69, "PBEsol": 0.54}, "agreement_between_methods": "The three methods agree on the sign. They span 0.15 eV, or 24% of their mean size.", "parts_in_r²SCAN_eV": {"initial_state": 0.7, "screening": -0.08}, "alignment_and_images_included_in_r²SCAN_eV": 0.37, "reference_sites_in_r²SCAN": [{"neighbours": "4 As at 2.45 Å", "Bader_charge_e": 0.67}]}, {"line": "As 3d", "atom": "As7", "which": "the As whose bonds the defect changes most, or one of several such, which is on or near a site of its own, 2.8 Å from the nearest part of the defect", "neighbours_in_r²SCAN": "4 Ga at 2.49 to 2.50 Å and 1 Ru at 2.80 Å", "Bader_charge_in_r²SCAN_e": -0.66, "against": "the line of As in the perfect crystal", "shift_eV": {"r²SCAN": 0.62, "HSE06": 0.69, "PBEsol": 0.55}, "agreement_between_methods": "The three methods agree on the sign. They span 0.14 eV, or 23% of their mean size.", "parts_in_r²SCAN_eV": {"initial_state": 0.73, "screening": -0.11}, "alignment_and_images_included_in_r²SCAN_eV": 0.37, "reference_sites_in_r²SCAN": [{"neighbours": "4 Ga at 2.45 Å", "Bader_charge_e": -0.67}]}], "structure_in_r²SCAN": {"shape": "One Ru lies between the sites, with 4 Ga at 2.61 to 2.62 Å and 6 As at 2.79 to 2.80 Å.", "largest_force_eV_per_Å": 0.02, "triplet_above_the_closed_shell_at_this_structure_and_k_point_eV": 0.61, "nearest_and_most_shifted_atoms": {"columns": "atom, x, y and z (Å from the defect's middle), Bader charge (e), and initial-state shift (eV; As 3d, Ga 2p and Ru 3d) from its own site in the perfect crystal, or for one of the defect's own atoms from its reference. The initial-state shifts of Ga are rough here, with the d shell frozen, which has moved them by up to 0.6 eV, or more than their size", "rows": ["Ru1 0.000 0.000 0.000 +0.09 +0.18", "Ga2 -1.506 1.508 -1.507 +0.67 +0.64", "Ga3 1.513 -1.514 -1.509 +0.67 +0.62", "Ga4 -1.509 -1.513 1.515 +0.67 +0.62", "Ga5 1.515 1.510 1.513 +0.67 +0.62", "As6 -2.794 -0.006 0.006 -0.66 +0.73", "As7 0.006 2.795 0.007 -0.66 +0.73", "As8 0.006 -0.006 -2.795 -0.66 +0.73", "As9 0.004 -0.002 2.798 -0.66 +0.73", "As10 0.002 -2.798 0.004 -0.66 +0.73", "As11 2.800 -0.003 0.003 -0.66 +0.73", "Ga12 -4.236 1.438 1.443 +0.67 +0.48", "Ga13 -1.439 -1.442 -4.236 +0.67 +0.47", "Ga14 1.443 1.440 -4.236 +0.67 +0.48", "Ga15 1.442 4.237 -1.437 +0.67 +0.48", "Ga16 -4.237 -1.442 -1.438 +0.67 +0.48"]}, "references": {"Ru_Ga(+1)": "One Ru lies on a 4-fold site of Ga, with 4 As at 2.37 Å."}, "primitive_cell_Å": ["2.8340 -2.8341 0.0000", "-2.8340 0.0000 -2.8340", "2.8340 2.8341 0.0000"], "supercell_matrix": [[3, 6, 3], [3, 0, 3], [3, 0, -3]], "nearest_image_Å": 17}, "run_times": ["r²SCAN relaxation in VASP, with core levels and a triplet's single point, 2 runs (216 to 217 atoms): 1,509 to 2,282 s each on 16 vCPUs (Intel Xeon).", "r²SCAN relaxation of the perfect cell in VASP, with core levels (216 atoms): 655 s on 16 vCPUs (AMD EPYC).", "r²SCAN single point in VASP, and its Bader charges in critic2, 3 runs (216 to 217 atoms): 931 to 1,113 s each on 16 vCPUs (AMD EPYC, Intel Xeon).", "r²SCAN single points without a core hole and with each, in VASP, from a semilocal warm-up, 5 runs (216 to 217 atoms): 730 to 2,525 s each on 16 vCPUs (AMD EPYC, Intel Xeon).", "HSE06 single point without a core hole, in VASP, from a semilocal warm-up, 4 runs (216 to 217 atoms): 1,531 to 3,173 s each on 16 vCPUs (AMD EPYC, Intel Xeon).", "HSE06 single point with a core hole, in VASP, from a semilocal warm-up, 4 runs (216 to 217 atoms): 1,613 to 3,334 s each on 16 vCPUs (AMD EPYC, Intel Xeon).", "PBEsol single points without a core hole and with each, in VASP, from a semilocal warm-up, 4 runs (216 to 217 atoms): 564 to 2,236 s each on 16 vCPUs (AMD EPYC, Intel Xeon).", "PBEsol single point without a core hole, in VASP, from a semilocal warm-up (216 atoms): 140 s on 16 vCPUs (Intel Xeon)."]}